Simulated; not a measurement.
{"formula": "NbWTe4", "space_group": "Cm", "property": "Bader charges", "method": {"name": "r²SCAN+rVV10, with Bader's analysis of the density", "program": "our DFT code", "known_error": "In our tests on over 100 crystals, our DFT code's and VASP's mean charges of an element differed by 0.01 e in the median, and by about 0.3 e at most, in perchlorates, where our DFT code's match a calculation with all the electrons."}, "notes": ["Sites are numbered by element in the order of the structure's list, and are given only where an element's atoms differ by 0.05 e or more.", "A Bader charge is not an oxidation state: in a salt it's usually smaller, and in an alloy it also counts how the atoms share the space.", "Our own script averages the atoms' charges, and gives any maximum of the density on a bond between two like atoms of a non-metal or metalloid to those atoms.", "Electrons between the atoms, as in an electride, count as an atom's unless the density has a maximum there.", "The values leave out spin–orbit coupling."], "structure": {"cell": {"a": 14.502, "b": 3.546, "c": 6.52, "beta": 110.8}, "sites": [["Nb", "2a", 0, 0, 0], ["W", "2a", 0.4858, 0, 0.6293], ["Te", "2a", 0.0956, 0, 0.4746], ["Te", "2a", 0.389, 0, 0.167], ["Te", "2a", 0.6467, 0, 1.0096], ["Te", "2a", 0.8408, 0, 0.6114]], "relaxed_in": "r²SCAN+rVV10", "starting_structure": "a calculated one from the Alexandria database"}, "values": {"mean_charges_e": {"Nb": 1.13, "W": 0.57, "Te": -0.42}, "charges_of_unlike_sites_e": {"Te1": -0.38, "Te2": -0.44, "Te3": -0.47, "Te4": -0.41}, "mean_basin_volumes_Å3": {"Nb": 14.8, "W": 17.0, "Te": 31.2}}, "ground_state": {"method": "r²SCAN+rVV10", "program": "our DFT code", "energy_above_hull_meV_per_atom": 18, "magnetic_order": "none"}, "run_times": {"this_property": ["Our DFT code, r²SCAN+rVV10 single point with Bader charges (6 atoms, 648 k-points): 22 s on 16 vCPUs (AMD EPYC)."]}}